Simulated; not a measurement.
{"material": "amorphous Ta₄₄Al₃₆Hf₂₀ oxide", "family": "amorphous high-κ oxides", "design": {"base": "Ta", "second": "Al", "second_percent": 36, "third": "Hf", "third_percent": 20, "fourth": null, "fourth_percent": 0, "nitrogen": 0}, "nominal_atomic_percent": {"Al": 11.84, "Hf": 6.58, "O": 67.11, "Ta": 14.47}, "method": "One cell of this glass, which learned potentials quenched from the melt and DFT then relaxed. One cell's values scatter about the glass's. Springs kept the hot anions from pairing. So fast a quench leaves more disorder than a real glass has, and the composition may really crystallise or unmix. VASP then calculated the cells in r²SCAN+rVV10 at one k-point, without spin. A cell counts as relaxed if no force is over 0.15 eV/Å. A learned potential proposes how the ions follow a strain or a field, and directions in which it slides are pinned. That can leave one cell's modulus a fifth too high. The moduli are Voigt's averages, an upper bound. Neighbours are counted within 1.32 times the cation's usual distance to its three nearest anions, and their means are over the cations. The mean bond length averages each kind of bond's median. The formation energy is from the elements' crystals and molecules, whose runs had their own cutoff and k-meshes, with no correction. The electrons' responses are plain r²SCAN's. The spectrum is of independent electrons on a finer mesh, with the empty bands raised by HSE06's shift. Tauc's line is fitted where α is 30,000 to 200,000 per cm, and no gap is given where it ends well below the cells' lowest transitions. The index is at 633 nm, from ε∞ in a finite field, with that spectrum's dispersion.", "check_against_measurements": {"summary": "Against measurements on dense films and bulk glasses of oxides and oxynitrides, this method's mean error, and its root-mean-square error in a change, were: density 1% low and 5% (45 cases); Young's modulus 18% low and 21% (29 cases); index 1% high and 3% (34 cases); dielectric constant κ 3% low and 37% (76 cases); Tauc gap 13% low and 23% (31 cases, and 1 with no value). Over amorphous materials of all sorts, they were 1% high and 2% for 50 bond lengths, and 1% high and 13% for 53 coordination numbers. No formation energy or thermal conductivity was compared.", "properties": {"density": {"bar": "met", "least_change_taken_as_resolved": "12%"}, "Young's modulus": {"bar": "missed, with an error in a change of 21% (23% among films), against a bar of 11% and 64% for predicting no change", "least_change_taken_as_resolved": "26%"}, "refractive index": {"bar": "missed, with an error in a change of 4.1% among films, against a bar of 3.5% and 19% for predicting no change", "least_change_taken_as_resolved": "7%"}, "dielectric constant κ": {"bar": "missed, with an error in a change of 37% (45% among films), against a bar of 15% and 90% for predicting no change", "least_change_taken_as_resolved": "57%"}, "Tauc gap": {"bar": "missed, with an error in a change of 23%, against a bar of 9% and 39% for predicting no change", "least_change_taken_as_resolved": "26%"}, "mean bond length": {"bar": "missed, with an error in a change of 2.7% among films, against a bar of 2% and 22% for predicting no change", "least_change_taken_as_resolved": "4%"}, "mean coordination number": {"bar": "missed, with an error in a change of 13% (15% among films), against a bar of 10% and 69% for predicting no change", "least_change_taken_as_resolved": "17%"}}}, "atoms_in_the_cell": {"Al": 12, "Hf": 7, "O": 67, "Ta": 14}, "density_g_per_cm3": 6.79, "youngs_modulus_gpa": 97.003, "mean_coordination": 5.424, "mean_bond_length_angstrom": 1.959, "formation_energy_ev_per_atom": -3.222, "static_dielectric_constant": 13.811, "refractive_index": 1.957, "tauc_gap_ev": 4.67, "bulk_modulus_gpa": 47.956, "shear_modulus_gpa": 41.708, "electronic_dielectric_constant": 3.708, "hse06_gap_between_levels_at_gamma_ev": 4.458, "failures": [], "structure_from_the_learned_potential": {"cubic_cell_side_angstrom": 10.882, "positions_angstrom": {"Al": [[8.087, 3.672, 7.087], [2.809, 3.601, 6.478], [5.127, 9.805, 5.874], [6.362, 5.032, 8.72], [7.761, 3.646, 0.109], [10.53, 4.767, 6.003], [6.781, 8.507, 8.387], [4.906, 4.725, 0.623], [3.35, 9.841, 3.5], [6.033, 2.08, 1.485], [8.279, 0.188, 6.972], [1.983, 8.598, 7.191]], "Hf": [[9.952, 4.985, 9.176], [4.925, 4.339, 3.967], [7.94, 6.996, 3.587], [5.77, 2.02, 6.34], [8.122, 3.677, 3.649], [3.335, 0.533, 8.212], [6.949, 10.703, 3.648]], "O": [[3.132, 1.118, 10.176], [0.411, 5.34, 4.512], [9.237, 5.58, 2.791], [2.867, 7.262, 8.015], [6.806, 0.046, 5.693], [10.593, 10.464, 3.676], [2.904, 4.425, 3.663], [9.475, 9.807, 6.298], [1.057, 3.636, 6.201], [6.451, 3.077, 4.642], [3.837, 4.641, 10.106], [0.095, 1.193, 5.884], [2.203, 10.474, 4.651], [2.417, 2.249, 7.588], [10.427, 6.022, 7.29], [0.852, 5.067, 1.67], [4.154, 5.973, 1.633], [1.791, 10.384, 7.362], [4.167, 3.121, 5.518], [5.82, 1.147, 2.898], [5.478, 0.291, 0.531], [8.101, 0.239, 10.3], [4.02, 8.556, 0.675], [2.846, 8.171, 3.096], [10.104, 9.648, 10.606], [4.687, 10.157, 9.241], [4.766, 6.018, 5.246], [9.969, 3.461, 7.635], [7.111, 10.342, 8.182], [5.887, 8.438, 6.791], [8.798, 7.698, 1.545], [0.651, 1.683, 9.413], [7.783, 1.934, 6.94], [9.144, 4.919, 0.248], [3.376, 5.038, 7.343], [8.413, 7.908, 8.025], [6.525, 2.292, 10.604], [3.077, 10.764, 2.025], [8.974, 7.198, 5.271], [6.42, 4.841, 10.526], [9.712, 0.753, 8.125], [4.957, 9.89, 4.141], [6.946, 8.643, 10.213], [1.072, 4.54, 9.166], [3.567, 8.593, 6.169], [7.593, 3.108, 1.776], [8.843, 4.28, 5.562], [2.169, 6.881, 10.411], [5.001, 3.522, 1.896], [8.57, 1.403, 3.735], [7.907, 10.297, 1.839], [5.271, 1.677, 8.385], [9.086, 2.828, 10.012], [7.091, 8.666, 3.632], [4.401, 0.414, 6.481], [5.662, 6.608, 8.338], [6.747, 5.371, 3.53], [0.726, 8.403, 5.879], [0.473, 8.306, 8.337], [2.023, 9.629, 10.308], [8.114, 4.952, 8.432], [10.314, 6.758, 10.178], [10.293, 1.157, 1.111], [6.248, 3.9, 7.332], [0.72, 7.686, 1.302], [10.074, 3.3, 3.215], [1.227, 2.138, 3.255]], "Ta": [[8.308, 9.257, 0.439], [10.177, 6.198, 1.28], [9.775, 7.877, 6.802], [1.114, 4.118, 3.313], [4.474, 6.975, 6.788], [3.649, 10.526, 0.299], [2.612, 5.534, 9.093], [0.549, 10.29, 5.355], [9.836, 1.13, 10.08], [0.665, 8.401, 10.22], [2.915, 7.347, 1.46], [10.354, 1.369, 2.953], [6.206, 0.572, 9.599], [0.406, 2.079, 7.524]]}}, "structure_relaxed_by_dft": {"cubic_cell_side_angstrom": 10.819, "positions_angstrom": {"Al": [[7.987, 3.667, 7.063], [2.75, 3.579, 6.324], [5.068, 9.75, 5.864], [6.297, 4.999, 8.726], [7.783, 3.624, 0.108], [10.425, 4.749, 5.969], [6.691, 8.418, 8.381], [4.909, 4.701, 0.635], [3.327, 9.759, 3.501], [6.023, 2.035, 1.447], [8.212, 0.185, 6.938], [1.939, 8.546, 7.108]], "Hf": [[9.925, 4.933, 9.134], [4.916, 4.284, 3.92], [7.879, 6.933, 3.529], [5.686, 1.994, 6.335], [8.079, 3.618, 3.643], [3.211, 0.538, 8.235], [6.922, 10.649, 3.643]], "O": [[3.127, 1.176, 10.195], [0.364, 5.453, 4.534], [9.203, 5.522, 2.776], [2.808, 7.213, 7.95], [6.742, 0.073, 5.69], [10.526, 10.335, 3.564], [2.883, 4.47, 3.806], [9.379, 9.732, 6.243], [1.009, 3.568, 5.968], [6.425, 3.058, 4.66], [3.935, 4.631, 9.98], [10.816, 1.178, 5.695], [2.174, 10.419, 4.616], [2.37, 2.237, 7.45], [10.371, 5.978, 7.279], [0.941, 5.159, 1.764], [4.121, 5.896, 1.662], [1.694, 10.345, 7.25], [4.137, 3.043, 5.456], [5.79, 1.152, 2.894], [5.467, 0.32, 0.533], [8.103, 0.251, 10.216], [3.926, 8.488, 0.707], [2.826, 8.082, 3.152], [10.108, 9.625, 10.544], [4.649, 10.108, 9.207], [4.811, 5.966, 5.216], [9.945, 3.441, 7.543], [7.056, 10.258, 8.139], [5.83, 8.397, 6.772], [8.788, 7.682, 1.555], [0.728, 1.549, 9.256], [7.697, 1.927, 6.99], [9.14, 4.898, 0.27], [3.293, 5.009, 7.232], [8.325, 7.826, 8.017], [6.545, 2.297, 10.497], [3.023, 10.669, 2.027], [8.856, 7.126, 5.254], [6.442, 4.846, 10.528], [9.667, 0.74, 8.031], [4.93, 9.843, 4.132], [6.886, 8.613, 10.197], [1.099, 4.462, 9.142], [3.525, 8.534, 6.11], [7.592, 3.054, 1.759], [8.732, 4.291, 5.555], [2.173, 6.838, 10.341], [4.973, 3.463, 1.87], [8.54, 1.398, 3.74], [7.872, 10.285, 1.823], [5.158, 1.692, 8.373], [9.141, 2.825, 9.942], [7.065, 8.62, 3.602], [4.325, 0.38, 6.52], [5.619, 6.592, 8.326], [6.694, 5.311, 3.434], [0.694, 8.302, 5.801], [0.419, 8.289, 8.254], [2.096, 9.627, 10.022], [8.059, 4.886, 8.436], [10.314, 6.721, 10.125], [10.268, 1.206, 1.115], [6.155, 3.897, 7.322], [0.75, 7.739, 1.285], [10.062, 3.288, 3.366], [1.28, 2.159, 3.195]], "Ta": [[8.286, 9.246, 0.429], [10.148, 6.203, 1.291], [9.676, 7.81, 6.776], [1.099, 4.159, 3.415], [4.439, 6.919, 6.735], [3.637, 10.467, 0.312], [2.62, 5.484, 9.027], [0.505, 10.179, 5.27], [9.865, 1.1, 10.026], [0.728, 8.371, 10.12], [2.846, 7.256, 1.515], [10.363, 1.365, 2.975], [6.179, 0.587, 9.516], [0.369, 2.0, 7.367]]}}, "run_times": ["melt and quench on the learned potential PET-MAD-S 1.6 (with VASP's single points, to correct its pressure), 6 runs (97 to 100 atoms): 6,349 to 11,563 s each on 4 vCPUs (AMD EPYC).", "r²SCAN+rVV10 relaxation in VASP, 6 runs (97 to 100 atoms): 601 to 2,305 s each on 16 vCPUs (AMD EPYC, Intel Xeon).", "r²SCAN response to a field in VASP, 4 runs (97 to 100 atoms): 827 to 2,444 s each on 16 vCPUs (AMD EPYC, Intel Xeon).", "r²SCAN+rVV10 force constants in VASP, 4 runs (97 to 100 atoms): 513 to 740 s each on 16 vCPUs (AMD EPYC, Intel Xeon).", "r²SCAN+rVV10 elastic constants in VASP, 5 runs (98 to 100 atoms): 1,021 to 1,657 s each on 16 vCPUs (AMD EPYC).", "HSE06 levels in VASP, 4 runs (97 to 100 atoms): 217 to 256 s each on 16 vCPUs (AMD EPYC).", "r²SCAN optical spectrum in VASP, 4 runs (97 to 100 atoms): 648 to 875 s each on 16 vCPUs (AMD EPYC).", "r²SCAN+rVV10 elastic constants in VASP, with no result: 1,369 s on 16 vCPUs (AMD EPYC)."]}